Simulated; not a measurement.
{"formula": "HoAuGe", "space_group": "P6_3mc", "property": "Seebeck coefficient against doping and temperature", "of": {"carriers": "holes"}, "method": {"name": "Boltzmann equation at a constant relaxation time, on r²SCAN's bands with spin–orbit coupling", "program": "VASP 6.6.1 and BoltzTraP2 26.3.1", "known_error": "In our tests on six undoped semimetals at 300 K, it had the wrong sign in four, and missed the measured coefficients by 9 to 177 μV/K. In later tests with our DFT code on ScAs and WSi₂, whose bands overlap by over 1 eV, it had the right signs, and missed their small coefficients by up to 7 μV/K. Our only test on a doped crystal whose bands overlap by over 0.1 eV in r²SCAN was Cu₃SbSe₄, which is really a semiconductor, and there it missed measured coefficients by up to 340 μV/K."}, "notes": ["The bands are VASP's, with its own PAW files, since our DFT code can't give spin–orbit coupling with the PAW files that we made to hold 4f in the core. So their gap without the coupling can differ from the ground state's.", "BoltzTraP2 interpolated the bands from 697 k-points that symmetry leaves distinct, and misses further points near the edges by about 2 meV.", "Each mass is that of one parabolic band with as many holes and the same conductivity or Seebeck coefficient. Those are of the holes alone, and count the undoped crystal's own among them.", "The values without an axis are for grains of all orientations side by side.", "While one sign of carrier conducts, the coefficient depends on how the relaxation time changes with energy, and not on its length. The second set of values has scattering in proportion to the density of states, which in doped crystals missed measurements by more, nearly always falling short, and sometimes had the wrong sign. Among undoped semimetals it had the measured sign in CoSi, NbP, NbAs, TaAs and ScAs, but on r²SCAN's bands not in Fe₂VAl.", "Doping only moves the Fermi level in the static crystal's bands, which is crude at 10²¹ per cm³. Phonon drag and polarons are left out, and whether the crystal can be so doped or so heated isn't calculated.", "The remaining notes are on the crystal's structure and ground state.", "Ho is calculated as trivalent, with its 4f electrons held in the core, so their moment and levels are left out. Its PAW file is pslibrary's, regenerated with an added f projector that was set by agreement with VASP.", "The ground state's values with spin–orbit coupling are our DFT code's without it, plus the changes that VASP finds in r²SCAN, since our DFT code can't add it with our PAW files that hold 4f electrons in the core."], "caution": "Some of these results are doubtful; see the notes after them.", "structure": {"cell": {"a": 4.416, "c": 7.282}, "sites": [["Ho", "2a", 0, 0, 0], ["Au", "2b", "1/3", "2/3", 0.2083], ["Ge", "2b", "1/3", "2/3", 0.7927]], "relaxed_in": "r²SCAN", "starting_structure": "a measured one from the Crystallography Open Database"}, "values": {"net_doping_per_cm3": [1e+18, 1e+19, 1e+20, 1e+21], "seebeck_coefficient_microvolt_per_K": {"300 K": [-34, -33, -13, 17], "600 K": [-30, -28, -12, 34], "900 K": [-20, -19, -7, 49]}, "seebeck_coefficient_with_scattering_by_density_of_states_microvolt_per_K": {"300 K": [99, 96, 66, -2], "600 K": [55, 54, 40, -2], "900 K": [40, 39, 32, -2]}, "seebeck_coefficient_by_axis_microvolt_per_K": {"a": {"300 K": [-32, -30, -11, 15], "600 K": [-25, -23, -9, 30], "900 K": [-15, -14, -3, 43]}, "c": {"300 K": [-48, -46, -22, 24], "600 K": [-56, -54, -28, 48], "900 K": [-46, -44, -23, 68]}}, "conductivity_over_relaxation_time_1e18_per_ohm_m_s": {"300 K": [26, 26, 24, 64], "600 K": [30, 30, 30, 64], "900 K": [36, 36, 36, 64]}, "conductivity_over_relaxation_time_by_axis_1e18_per_ohm_m_s": {"a": {"300 K": [32, 32, 31, 74], "600 K": [38, 38, 38, 73], "900 K": [44, 44, 44, 73]}, "c": {"300 K": [12, 12, 11, 44], "600 K": [15, 15, 15, 44], "900 K": [20, 20, 20, 45]}}, "undoped_seebeck_coefficient_microvolt_per_K": {"300 K": -34, "600 K": -30, "900 K": -21}, "undoped_seebeck_coefficient_with_scattering_by_density_of_states_microvolt_per_K": {"300 K": 99, "600 K": 55, "900 K": 40}, "undoped_seebeck_coefficient_by_axis_microvolt_per_K": {"a": {"300 K": -32, "600 K": -25, "900 K": -15}, "c": {"300 K": -48, "600 K": -56, "900 K": -46}}, "undoped_conductivity_over_relaxation_time_1e18_per_ohm_m_s": {"300 K": 26, "600 K": 30, "900 K": 36}, "undoped_conductivity_over_relaxation_time_by_axis_1e18_per_ohm_m_s": {"a": {"300 K": 32, "600 K": 38, "900 K": 44}, "c": {"300 K": 12, "600 K": 15, "900 K": 20}}, "undoped_carriers_of_each_sign_per_cm3": {"300 K": 1.6e+20, "600 K": 2.1e+20, "900 K": 2.9e+20}, "fermi_level_below_the_valence_band_top_eV": {"300 K": [0.41, 0.41, 0.43, 0.87], "600 K": [0.46, 0.46, 0.48, 0.86], "900 K": [0.51, 0.51, 0.53, 0.85]}, "conductivity_mass_in_electron_masses": {"300 K": [0.22, 0.22, 0.23, 0.44], "600 K": [0.25, 0.25, 0.26, 0.44], "900 K": [0.29, 0.29, 0.3, 0.45]}, "seebeck_mass_in_electron_masses": {"300 K": [0.23, 0.23, 0.24, 0.56], "600 K": [0.26, 0.26, 0.27, 0.57], "900 K": [0.3, 0.3, 0.31, 0.56]}, "highest_power_factor_over_relaxation_time_1e10_W_per_m_K2_s": {"300 K": 1.8, "600 K": 7.3, "900 K": 15}, "doping_at_that_power_factor_per_cm3": {"300 K": 1e+21, "600 K": 1e+21, "900 K": 1e+21}, "seebeck_coefficient_at_that_power_factor_microvolt_per_K": {"300 K": 17, "600 K": 34, "900 K": 49}, "overlap_of_these_bands_eV": 0.42}, "ground_state": {"method": "r²SCAN", "program": "our DFT code", "energy_above_hull_meV_per_atom": 0, "magnetic_order_without_4f_moments": "none"}, "notes_on_the_results": {"notes": ["The undoped crystal's own electrons and holes change the coefficient by 10 μV/K or more up to 10²⁰ per cm³ at 300 K, up to 10²⁰ at 600 K and up to 10²⁰ at 900 K, and the second set's often at heavier doping and lower temperature too. Those values, of which some even have their sign reversed, hang on the overlap, and on giving electrons and holes the same relaxation time. r²SCAN can close a real gap. In our DFT code and without spin–orbit coupling, HSE06 gives these bands no gap.", "The bands have an overlap of 0.42 eV, against an overlap of 0.41 eV without spin–orbit coupling. A narrow gap or an overlap can change much with the method, and these results with it. The 4f electrons of Ho are held in the core. That leaves out their moments, which would scatter the carriers, and their levels, which may lie in the gap and trap them.", "Within 0.3 eV of their top, the valence bands have maxima at a point near k = (0.03, 0, 0) (one valley, in one spin–orbit branch) and at Γ (one valley, 0.04 eV lower). Here k is in the reciprocal axes of the conventional cell. Valleys with a barrier of under 15 meV between them count as one. Where the coupling parts the spins, a valley that is named for a point may lie beside it.", "If the real crystal has a gap, even HSE06 may leave it too narrow or closed, since the structure was relaxed without one, which can move the bonds that set it.", "The undoped values hang on the overlap, and the coefficient above all on the assumption that electrons and holes have the same relaxation time. At 300, 600 and 900 K the two sets disagree even in its sign, so the bands alone don't settle it.", "The highest power factor is sought among the dopings of 10¹⁷ to 10²¹ per cm³ that give the coefficient the carriers' own sign, and leave the Fermi level within 0.5 eV of the overlap. At 300, 600 and 900 K it is still rising at one of those limits. At 300, 600 and 900 K its coefficient is under 100 μV/K in size, so the carriers' own conduction of heat would leave a poor thermoelectric.", "The remaining notes are on the crystal's structure and ground state.", "Learned potentials relaxed some other structures of this formula and put them higher, and DFT didn't calculate them, so one may still be lower."]}, "run_times": {"this_property": ["VASP, r²SCAN single point, 2 runs (6 atoms): 31 s (48 k-points, light settings) and 2.1 min (486 k-points) on 4 vCPUs (Intel Xeon).", "VASP, r²SCAN single point with band energies (6 atoms, 486 k-points, bands at 373 k-points): 5.6 min on 16 vCPUs (AMD EPYC).", "VASP, r²SCAN+SOC single point with band energies, 4 runs (6 atoms, 600 k-points): from 17 min (bands at 36 k-points) to 46 min (bands at 243 k-points) on 16 vCPUs (AMD EPYC), summing to 2.4 h.", "BoltzTraP2, band interpolation and Boltzmann transport (6 atoms, 20 bands, 697 irreducible k-points): 34 s on 4 vCPUs (Intel Xeon).", "BoltzTraP2, band interpolation and search for valleys (6 atoms, 20 bands, 697 irreducible k-points): 28 s on 4 vCPUs (Intel Xeon).", "Together these used 39 vCPU-hours."]}}